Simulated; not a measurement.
{"formula": "Co4Al", "space_group": "I4/m", "property": "relaxed structure and formation energy", "method": {"name": "r²SCAN", "program": "dft", "known_error": "On magnetic metals in our tests, it missed measured formation enthalpies by 0.08 eV per atom and volumes by 2% on average. Its competing phases and elements may have used one too. Put on one zero, their energies agreed within 0.13 meV per atom in nine of ten, but about one magnetic run in fifty ended in another state."}, "notes": ["A learned potential took the relaxation's first steps, and DFT finished it. No distortion of lower symmetry was looked for, except any that an order of spins or orbitals brings, so the crystal may be unstable against one.", "The hull is built from a list of measured and predicted phases of these elements, in the same method. Most of those were relaxed by a learned potential and then loosely by DFT, which in a few left the potential's cell as it was.", "In our tests the cohesive energies of 22 transition metals missed by 0.4 eV per atom on average, and a compound carries its elements' errors in proportion.", "The states at the Fermi level are averaged over about 0.1 eV.", "The formation energy is relative to ferromagnetic fcc Co (lower in r²SCAN than its usual form) and fcc Al.", "r²SCAN puts the magnetic metals Cr, Fe and Co too low in energy beside many of their compounds, so one that has been made can seem unstable, most of all where that element is among its competing phases. In our tests, the formation energies of CoSb, Co₂P, Zr₂Co, HfCo₂, FeGe, FeSi and Cr₃Si lay about 0.1 to 0.2 eV per atom above measured ones, but those of Pt's alloys with Cr or Fe (CrPt₃, FePt, FePt₃ and Fe₃Pt) lay about as far below.", "r²SCAN can give a metal moments that are too large, or that the real one lacks, and can choose the wrong order."], "structure": {"cell": {"a": 5.594, "c": 3.628}, "sites": [["Co", "8h", 0.196, 0.4036, 0], ["Al", "2a", 0, 0, 0]], "relaxed_in": "r²SCAN", "before_relaxation": {"source": "a calculated one from the Alexandria database", "space_group": "I4/m", "cell": {"a": 5.634, "c": 3.559}, "sites": [["Co", "8h", 0.1964, 0.4046, 0], ["Al", "2a", 0, 0, 0]]}}, "values": {"formation_energy_eV_per_atom": -0.124, "energy_above_hull_meV_per_atom": 91, "cohesive_energy_eV_per_atom": 4.62, "band_gap_eV": 0.0, "states_at_fermi_level_per_eV_per_atom": 0.63, "unenhanced_sommerfeld_coefficient_mJ_per_K2_per_mol_of_atoms": 1.48, "density_g_per_cm3": 7.69, "volume_Å3_per_atom": 11.35, "magnetic_order": "ferromagnetic", "kind_of_order_is_decided_in_this_method": true, "net_moment_μB_per_formula_unit": 6.5, "dimensions_of_bonding": 3, "is_polar": false, "nearest_neighbours_Å": {"Co–Co": 2.44, "Co–Al": 2.51}, "neighbours": {"Co": "9 Co at 2.44 to 2.57 Å and 3 Al (1 at 2.51 and 2 at 2.54 Å) [cuboctahedron]", "Al": "12 Co (4 at 2.51 and 8 at 2.54 Å) [cuboctahedron]"}, "shortest_distances_of_other_pairs_Å": {"Al–Al": 3.63}, "lowest_mixture_of_other_formulas": [{"formula": "Co", "share_of_atoms": 0.6}, {"formula": "CoAl", "space_group": "Pm-3m", "share_of_atoms": 0.4, "formation_energy_eV_per_atom": -0.537, "structure_is_from": "the Materials Project"}], "energy_above_that_mixture_meV_per_atom": 91}, "notes_on_the_results": {"notes": ["Another structure of this formula, one from the Materials Project in space group R-3m, lies 102 meV per atom above the crystal."]}, "run_times": {"relaxation_and_ground_state": ["The learned potential PET-OMat, first guess at the structure, which DFT may not use (5 atoms): 9 s on 4 vCPUs (AMD EPYC).", "r²SCAN single point, 12 runs: from 4 s (5 atoms, 160 k-points, spin-polarised) to 3.4 min (10 atoms, 864 k-points, spin-polarised) on 4 vCPUs, summing to 6.2 min.", "r²SCAN single point, 2 runs (10 atoms, 384 k-points, spin-polarised, light settings): 6 to 8 s each on 16 vCPUs (AMD EPYC).", "r²SCAN relaxation (5 atoms, 768 k-points, spin-polarised, 6 steps): 14 s on 4 vCPUs (AMD EPYC 9R45).", "r²SCAN relaxation, 2 runs (10 atoms, 320 k-points, spin-polarised): 12 s (6 steps) and 23 s (12 steps) on 16 vCPUs (AMD EPYC).", "r²SCAN relaxation, 2 runs (spin-polarised): 4 s (10 atoms, 324 k-points, 8 steps) and 5 s (20 atoms, 200 k-points, 6 steps) on one H100 GPU.", "r²SCAN single point with band energies (5 atoms, 2,048 k-points, bands at 537 k-points, spin-polarised): 44 s on 4 vCPUs (Intel Xeon Platinum 8375C).", "Together these used 42 vCPU-minutes and 9 s of an H100."]}}